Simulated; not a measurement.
{"formula": "CaLaTi2O6", "space_group": "Pmn2_1", "property": "relaxed structure and formation energy", "method": {"name": "r²SCAN", "program": "dft", "known_error": "On oxides and halides in our tests, it missed measured formation enthalpies by 0.07 eV per atom and volumes by 1% on average. Its competing phases and elements may have used any of our builds. Put on one zero, their energies agreed within 0.13 meV per atom in nine of ten, but about one magnetic run in fifty ended in another state."}, "notes": ["A learned potential took the relaxation's first steps, and DFT finished it. No distortion of lower symmetry was looked for, except any that an order of spins or orbitals brings, so the crystal may be unstable against one.", "The hull is built from a list of measured and predicted phases of these elements, in the same method. Most of those were relaxed by a learned potential and then loosely by DFT, which in a few left the potential's cell as it was.", "In our tests the cohesive energies of 22 transition metals missed by 0.4 eV per atom on average, and a compound carries its elements' errors in proportion.", "The states at the Fermi level are averaged over about 0.1 eV.", "A label such as O1 counts that element's sites, in the structure's order.", "Our list of phases has no other structure of this formula, so none was compared.", "Without a U, r²SCAN can turn an insulating oxide or halide with moments into a metal.", "r²SCAN can give a metal moments that are too large, or that the real one lacks, and can choose the wrong order."], "caution": "Some of these results are doubtful; see the notes after them.", "structure": {"cell": {"a": 7.771, "b": 5.527, "c": 5.48}, "sites": [["Ca", "2a", 0, 0.2086, 0], ["La", "2a", 0, 0.7204, 0.4873], ["Ti", "4b", 0.2491, 0.2505, 0.4921], ["O", "2a", 0, 0.2621, 0.5676], ["O", "2a", 0, 0.7675, 0.9276], ["O", "4b", 0.2108, 0.4613, 0.2026], ["O", "4b", 0.2155, 0.9664, 0.2763]], "relaxed_in": "r²SCAN", "before_relaxation": {"source": "a guess, made by putting other elements into another crystal's structure, and relaxing or resizing it with learned potentials", "space_group": "Pmn2_1", "cell": {"a": 7.77, "b": 5.529, "c": 5.476}, "sites": [["Ca", "2a", 0, 0.2088, 0], ["La", "2a", 0, 0.7174, 0.4858], ["Ti", "4b", 0.2494, 0.2497, 0.4911], ["O", "2a", 0, 0.2635, 0.5678], ["O", "2a", 0, 0.769, 0.9271], ["O", "4b", 0.2105, 0.4637, 0.2034], ["O", "4b", 0.2149, 0.969, 0.2726]]}}, "values": {"formation_energy_eV_per_atom": -3.508, "energy_above_hull_meV_per_atom": 0, "cohesive_energy_eV_per_atom": 6.75, "band_gap_eV": 0.0, "states_at_fermi_level_per_eV_per_atom": 0.27, "unenhanced_sommerfeld_coefficient_mJ_per_K2_per_mol_of_atoms": 0.64, "density_g_per_cm3": 5.23, "volume_Å3_per_atom": 11.77, "magnetic_order": "ferromagnetic", "kind_of_order_is_decided_in_this_method": false, "net_moment_μB_per_formula_unit": 0.93, "dimensions_of_bonding": 3, "is_polar": true, "nearest_neighbours_Å": {"Ti–O": 1.98, "Ca–O": 2.39, "La–O": 2.43}, "neighbours": {"Ca": "10 O (8 at 2.39 to 2.71 and 2 at 3.11 to 3.12 Å) [2 more O at 3.32 Å]", "La": "10 O at 2.43 to 3.08 Å [2 more O at 3.22 Å]", "Ti": "6 O (4 at 1.98 and 2 at 1.99 Å) [TiO₆ octahedron]", "O1": "2 Ti at 1.98 Å (156° apart), 1 Ca at 2.39 Å and 2 La at 2.57 and 3.03 Å", "O2": "2 Ti at 1.98 Å (159° apart), 1 La at 2.43 Å and 2 Ca at 2.47 and 3.11 Å", "O3": "2 Ti at 1.99 Å (155° apart), 1 Ca at 2.42 Å and 2 La at 2.68 and 2.73 Å", "O4": "2 Ti at 1.98 Å (158° apart), 1 La at 2.45 Å and 2 Ca at 2.62 and 2.71 Å"}, "shortest_distances_of_other_pairs_Å": {"Ca–Ti": 3.2, "La–Ti": 3.24, "Ca–La": 3.8, "Ti–Ti": 3.87}, "lowest_mixture_of_other_formulas": [{"formula": "CaLa3Ti4O12", "space_group": "Pm", "share_of_atoms": 0.5, "formation_energy_eV_per_atom": -3.516, "structure_is_by_analogy": true}, {"formula": "Ca3LaTi4O12", "space_group": "Pm", "share_of_atoms": 0.5, "formation_energy_eV_per_atom": -3.485, "structure_is_by_analogy": true}], "energy_above_that_mixture_meV_per_atom": -7}, "notes_on_the_results": {"notes": ["Through its 10 O, Ca shares faces with 2 La and 4 Ti, edges with 4 La and 4 Ti, and corners with 8 Ca. Through its 10 O, La shares faces with 2 Ca and 4 Ti, edges with 4 Ca and 4 Ti, and corners with 8 La. Through its 6 O, Ti shares faces with 2 Ca and 2 La, edges with 2 Ca and 2 La, and corners with 6 Ti (Ti–O–Ti 155 to 159°).", "The formation energy is relative to fcc Ca, double hcp La, ω-Ti (lower in r²SCAN than its usual form) and O₂ molecules.", "The relaxed crystal is itself among the listed phases, one built by analogy with a form of CaPrTi₂O₆.", "The magnetic order is undecided, since the lowest states are too close to rank with confidence.", "Its electrons could fill whole bands, but these overlap the next by at least 1.00 eV."]}, "run_times": {"relaxation_and_ground_state": ["The learned potential PET-MAD, first guess at the structure, which DFT may not use (20 atoms): 14 s on 4 vCPUs (AMD EPYC).", "r²SCAN single point, 4 runs (20 atoms): from 28 s (72 k-points, light settings) to 58 s (72 k-points, spin-polarised, light settings) on 4 vCPUs (Intel Xeon), summing to 3.3 min.", "r²SCAN single point, 17 runs (spin-polarised): from 24 s (20 atoms, 72 k-points, light settings) to 7.3 min (40 atoms, 240 k-points) on 16 vCPUs, summing to 24 min.", "r²SCAN relaxation (20 atoms, 180 k-points, spin-polarised, 5 steps): 56 s on 16 vCPUs (Intel Xeon).", "r²SCAN single point with band energies, 2 runs (20 atoms, 480 k-points, spin-polarised): 52 s (bands at 14 k-points) and 1.9 min (bands at 180 k-points) on 16 vCPUs (Intel Xeon).", "Together these used 7.6 vCPU-hours."]}}